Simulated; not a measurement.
{"material": "amorphous Co₅₉Fe₂₈Y₁₃", "nominal_atomic_percent": {"Co": 59.0, "Fe": 28.0, "Y": 13.0}, "how_its_cells_were_made": "The learned potential PET-OMat-S 1.0 cooled 4 melts of about 100 atoms (starting temperature 1600 to 1900 K) at 12 to 15 K/ps, with its pressure corrected to DFT's, to 45% of their starting temperature, and then to 300 K in a few ps. VASP, in r²SCAN at one k-point, with collinear spin from a ferromagnetic start, then relaxed each glass's atoms and volume at 0 K. So fast a quench leaves more disorder than a real glass has, and the composition may really crystallise or unmix.", "cell": "Number 1 of 4. One cell's values scatter about the glass's.", "atoms_in_the_cell": {"Co": 59, "Fe": 28, "Y": 13}, "structure": {"method": "A learned potential's quench, relaxed in r²SCAN by VASP.", "cubic_cell_side_angstrom": 11.068, "positions_angstrom": {"Co": [[6.91, 5.93, 2.49], [9.83, 4.89, 8.68], [6.49, 3.91, 9.65], [5.8, 4.08, 3.35], [5.28, 6.29, 4.21], [7.75, 0.9, 9.18], [2.06, 6.45, 0.81], [7.55, 7.89, 1.6], [9.4, 8.87, 2.79], [1.88, 10.02, 8.98], [3.2, 4.43, 6.84], [10.6, 10.2, 1.25], [10.01, 8.5, 6.65], [5.99, 6.44, 0.26], [10.45, 3.89, 2.24], [4.25, 2.82, 2.02], [7.61, 8.0, 10.22], [10.59, 7.05, 4.58], [1.4, 10.54, 2.74], [1.13, 4.4, 8.16], [3.87, 6.57, 6.01], [2.71, 1.05, 9.61], [2.54, 7.83, 9.88], [9.31, 6.34, 2.71], [9.79, 2.24, 4.66], [0.44, 1.62, 2.15], [4.95, 2.07, 4.31], [4.74, 8.66, 4.93], [9.8, 1.2, 10.98], [10.0, 11.05, 3.41], [2.62, 0.52, 7.08], [7.7, 8.26, 7.8], [6.5, 10.08, 9.22], [5.76, 9.0, 0.22], [8.39, 1.74, 6.89], [4.35, 10.55, 8.33], [3.41, 4.38, 4.0], [10.97, 5.99, 0.71], [7.45, 3.01, 5.03], [0.77, 8.11, 8.21], [1.43, 7.86, 5.94], [0.8, 6.11, 9.64], [8.19, 3.8, 2.87], [4.43, 0.11, 5.55], [0.3, 7.97, 2.12], [3.98, 7.7, 0.7], [8.6, 3.01, 9.02], [3.78, 10.03, 10.56], [1.02, 3.31, 3.86], [2.52, 2.63, 8.08], [2.64, 1.44, 0.91], [9.52, 7.96, 0.52], [4.32, 5.57, 1.96], [2.41, 6.47, 7.83], [6.59, 2.07, 2.25], [5.2, 5.03, 7.92], [0.8, 3.39, 6.1], [7.9, 10.51, 7.19], [2.13, 9.29, 0.92]], "Fe": [[7.58, 5.31, 4.74], [0.79, 10.08, 6.78], [0.47, 8.35, 10.69], [0.74, 5.66, 2.91], [10.08, 4.73, 4.53], [9.61, 3.77, 6.67], [5.83, 9.64, 6.73], [7.35, 6.05, 8.83], [3.2, 9.02, 6.91], [5.26, 4.26, 5.6], [7.34, 4.28, 7.17], [8.75, 6.33, 6.7], [0.14, 9.32, 4.46], [2.24, 4.02, 1.91], [2.95, 2.39, 5.6], [0.95, 0.15, 10.88], [2.49, 10.23, 4.82], [9.68, 7.15, 9.07], [9.13, 1.77, 2.21], [9.74, 10.95, 5.81], [11.05, 6.1, 6.95], [0.79, 0.93, 4.92], [1.63, 5.45, 5.27], [6.28, 6.61, 6.49], [5.49, 7.94, 2.58], [6.01, 4.06, 0.94], [7.81, 2.43, 0.16], [2.64, 1.66, 3.33]], "Y": [[4.96, 7.7, 8.84], [2.7, 7.62, 3.41], [8.55, 5.17, 0.22], [11.02, 1.55, 7.98], [7.21, 0.35, 4.45], [9.71, 9.96, 9.24], [7.75, 8.21, 4.7], [5.23, 1.41, 10.7], [7.78, 10.6, 0.97], [4.4, 10.64, 2.44], [3.59, 4.58, 10.19], [5.49, 1.93, 7.39], [0.48, 3.24, 10.78]]}}, "density": {"method": "The volume that VASP's r²SCAN gave after the learned potential's quench.", "known_error": "Against 31 measured amorphous metals it was 3% high on average, and its root-mean-square error in a change was 9%.", "g_per_cm3": 7.59}}